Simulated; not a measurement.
{"formula": "CsDyCdSe3", "space_group": "Cmcm", "property": "band gap", "method": {"name": "HSE06, without phonons or spin–orbit coupling", "program": "our DFT code", "known_error": "In our tests on six semiconductors with 4f electrons in the core, HSE06's gap was narrower than the measured one, mostly an edge of absorption, by 0.35 eV on average and by up to 0.6."}, "notes": ["Real 4f levels can lie within the gap, and absorb light below it.", "Coordinates of k are in the reciprocal axes of the conventional cell.", "The remaining notes are on the crystal's structure and ground state.", "Dy is calculated as trivalent, with its 4f electrons held in the core, so their moment and levels are left out. Its PAW file is pslibrary's, regenerated with an added f projector that was set by agreement with VASP."], "values": {"band_gap_eV": 3.12, "gap_type": "direct", "valence_top_at": "Γ", "conduction_bottom_at": "Γ", "least_direct_gap_eV": 3.12}, "measured": ["Measured: band gap 2.57 eV (single crystal, (010) face).", "Measured: band gap 2.51 eV (single crystal, (001) face)."], "structure": {"cell": {"a": 4.239, "b": 15.825, "c": 11.058}, "sites": [["Cs", "4c", 0, 0.257, 0.25], ["Dy", "4a", 0, 0, 0], ["Cd", "4c", 0, 0.543, 0.25], ["Se", "4c", 0, 0.9407, 0.25], ["Se", "8f", 0, 0.3792, 0.5439]], "relaxed_in": "r²SCAN+rVV10", "starting_structure": "a measured one from the Crystallography Open Database"}, "ground_state": {"method": "r²SCAN+rVV10", "program": "our DFT code", "energy_above_hull_meV_per_atom": 0, "band_gap_eV": 2.63, "magnetic_order_without_4f_moments": "none"}, "notes_on_the_results": {"notes": ["The conduction bands are as low at the zone-boundary point k = (0, 1, 0), to within 0.01 eV."]}, "run_times": {"this_property": ["Our DFT code, HSE06 single point with band energies (12 atoms, 24 k-points, bands at 3 k-points): 70 s on 16 vCPUs (AMD EPYC)."]}}